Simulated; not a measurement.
{"formula": "V5Ni4Pd", "space_group": "P4/mmm", "property": "altermagnetism and spin splitting", "method": {"name": "r²SCAN", "program": "dft", "known_error": "Its classing of a given order agreed with a second analysis for all 137 antiferromagnets in our tests, so it is as sure as the calculated order and structure."}, "notes": ["In the calculated order, spins are opposed in all of the V1–V1 pairs at 2.56 Å and in all of the V2–V2 pairs at 2.56 Å. An element's sites are numbered as they come in the structure. The real crystal's pattern can be another."], "caution": "The crystal's structure or ground state is in some doubt; see the notes after the results.", "values": {"is_altermagnet": false, "largest_spin_moment_within_a_sphere_μB": 0.69}, "structure": {"cell": {"a": 2.559, "c": 18.605}, "sites": [["V", "1a", 0, 0, 0], ["V", "2g", 0, 0, 0.1953], ["V", "2g", 0, 0, 0.3902], ["Ni", "2h", 0.5, 0.5, 0.0978], ["Ni", "2h", 0.5, 0.5, 0.2937], ["Pd", "1d", 0.5, 0.5, 0.5]], "relaxed_in": "r²SCAN", "starting_structure": "a calculated one from the Alexandria database"}, "ground_state": {"method": "r²SCAN", "program": "dft", "energy_above_hull_meV_per_atom": 51, "magnetic_order": "antiferromagnetic"}, "notes_on_the_results": {"notes": ["It isn't an altermagnet, since a translation takes one spin's atoms to the other's, which makes the two spins' bands the same at every k-point. None of the orders that were searched is one.", "The remaining notes are on the crystal's structure and ground state.", "DFT often gives a metal weak moments that the real one lacks, so this one's may not be real."]}}